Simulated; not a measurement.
{"formula": "Ce4OS4Cl2", "space_group": "Cmc2_1", "property": "relaxed structure and formation energy", "method": {"name": "r²SCAN", "program": "dft", "known_error": "On compounds other than oxides and halides in our tests, it missed measured formation enthalpies by 0.06 eV per atom and volumes by 1.6% on average. Its competing phases and elements may have used any of our builds. Put on one zero, their energies agreed within 0.13 meV per atom in nine of ten, but about one magnetic run in fifty ended in another state."}, "notes": ["The hull is built from a list of measured and predicted phases of these elements, in the same method. Most of those were relaxed by a learned potential and then loosely by DFT, which in a few left the potential's cell as it was.", "A label such as Ce1 counts that element's sites, in the structure's order.", "The formation energy is relative to fcc Ce, O₂ molecules, orthorhombic S₈ and Cl₂ molecules.", "Our list of phases has no other structure of this formula, so none was compared.", "The relaxed crystal is itself among the listed phases, one from the Materials Project.", "r²SCAN leaves the 4f electron of trivalent Ce at the Fermi level, which can make an insulator a metal. A partly filled 4f shell has several states in r²SCAN, and a calculation can end in one that is up to 0.1 eV per atom above the lowest.", "Beside the open 4f shell of trivalent Ce, Eu or Yb, the gap in r²SCAN usually opens at the 4f levels, and was 4 to 8 times too narrow in our tests on five oxides.", "r²SCAN can choose the wrong magnetic order, or give one to a crystal that really has none.", "The moment on Ce is the spin alone, without the orbital moment, which opposes the spin and is usually larger."], "caution": "Some of these results are doubtful; see the notes after them.", "values": {"formation_energy_eV_per_atom": -2.711, "energy_above_hull_meV_per_atom": 20, "cohesive_energy_eV_per_atom": 5.72, "band_gap_eV": 0.8, "gap_is_direct": false, "least_direct_gap_eV": 0.82, "density_g_per_cm3": 4.97, "volume_Å3_per_atom": 23.57, "magnetic_order": "ferromagnetic", "kind_of_order_is_decided_in_this_method": false, "net_moment_μB_per_formula_unit": 4.0, "dimensions_of_bonding": 3, "is_polar": true, "nearest_neighbours_Å": {"Ce–O": 2.33, "Ce–S": 2.81, "Ce–Cl": 2.9}, "neighbours": {"Ce1": "1 O at 2.46 Å, 6 S (4 at 2.81 to 3.04 and 2 at 3.41 Å) and 2 Cl at 3.39 Å [1 more S at 3.98 Å]", "Ce2 and Ce3": "1 O at 2.33 to 2.34 Å, 5 S at 2.81 to 3.34 Å and 2 Cl at 2.90 to 2.95 Å", "O": "4 Ce (1 at 2.33, 2 at 2.34 and 1 at 2.46 Å)", "S1": "5 Ce (1 at 2.88, 2 at 2.91 and 2 at 3.34 Å)", "S2": "4 Ce (1 at 2.81, 2 at 2.84 and 1 at 3.04 Å)", "S3": "6 Ce at 2.81 to 3.41 Å", "Cl": "4 Ce (3 at 2.90 to 2.95 and 1 at 3.39 Å)"}, "shortest_distances_of_other_pairs_Å": {"Ce–Ce": 3.73}, "lowest_mixture_of_other_formulas": [{"formula": "Ce2S3", "space_group": "Pnma", "share_of_atoms": 0.455, "formation_energy_eV_per_atom": -2.422, "structure_is_from": "the Materials Project"}, {"formula": "CeOCl", "space_group": "P4/nmm", "share_of_atoms": 0.273, "formation_energy_eV_per_atom": -3.422, "structure_is_from": "the Materials Project"}, {"formula": "CeSCl", "space_group": "P2_1/c", "share_of_atoms": 0.273, "formation_energy_eV_per_atom": -2.557, "structure_is_by_analogy": true}], "energy_above_that_mixture_meV_per_atom": 20}, "structure": {"cell": {"a": 9.202, "b": 16.152, "c": 6.979}, "sites": [["Ce", "4a", 0, 0.1816, 0], ["Ce", "4a", 0, 0.306, 0.45], ["Ce", "8b", 0.2069, 0.1011, 0.4701], ["O", "4a", 0, 0.1679, 0.3506], ["S", "4a", 0, 0.0394, 0.7508], ["S", "4a", 0, 0.367, 0.0735], ["S", "8b", 0.2067, 0.2389, 0.7357], ["Cl", "8b", 0.1987, 0.4348, 0.5755]], "relaxed_in": "r²SCAN", "before_relaxation": {"source": "a calculated one from the Materials Project", "space_group": "Cmc2_1", "cell": {"a": 9.134, "b": 16.017, "c": 6.978}, "sites": [["Ce", "4a", 0, 0.176, 0], ["Ce", "4a", 0, 0.3032, 0.4492], ["Ce", "8b", 0.2094, 0.1023, 0.4686], ["O", "4a", 0, 0.1664, 0.3471], ["S", "4a", 0, 0.0358, 0.7437], ["S", "4a", 0, 0.3656, 0.0737], ["S", "8b", 0.2056, 0.238, 0.7386], ["Cl", "8b", 0.1974, 0.4346, 0.5731]]}}, "notes_on_the_results": {"notes": ["One compound that might be among its lowest competing phases, Ce₁₀OS₁₄ (from the Materials Project, space group I4_1/acd, with 100 atoms in its primitive cell), went uncalculated, so the energy above the hull may be too low.", "DFT reaches this structure both by itself and after a learned potential has taken the relaxation's first steps. No distortion of lower symmetry was looked for, except any that an order of spins or orbitals brings, so the crystal may be unstable against one.", "Through its 1 O, 6 S and 2 Cl, Ce1 shares faces with 7 Ce, edges with 5 Ce, and corners with 4 Ce. Through its 1 O, 5 S and 2 Cl, Ce2 shares faces with 5 Ce, edges with 5 Ce, and corners with 6 Ce. Through its 1 O, 5 S and 2 Cl, Ce3 shares faces with 4 Ce, edges with 6 Ce, and corners with 6 Ce.", "The magnetic order is undecided, since the lowest states are too close to rank with confidence.", "The gap depends on the order: in r²SCAN and on the same k-points, another state, with opposed spins and no net moment, has a gap that is 0.09 eV wider.", "The band gap is indirect, from a point near k = (0.3, 0.98, 0) to the zone-boundary point k = (0, 1, 0.5). Both edges of the gap belong to the majority spin. The least direct gap within one spin lies at a point near k = (0, 0.92, 0.37). Here k is in the reciprocal axes of the conventional cell."]}, "run_times": {"relaxation_and_ground_state": ["The learned potential PET-MAD, first guess at the structure, which DFT may not use (22 atoms): 12 s on 4 vCPUs (Intel Xeon).", "r²SCAN single point, with its SCF unconverged, 2 runs (22 atoms, 24 k-points, spin-polarised): 23 to 25 min each on 4 vCPUs (Intel Xeon).", "r²SCAN single point, with its SCF unconverged, 6 runs (spin-polarised): from 2.8 min (22 atoms, 24 k-points, light settings) to 12 min (22 atoms, 96 k-points) on 16 vCPUs (Intel Xeon), summing to 40 min.", "r²SCAN single point, 42 runs (spin-polarised): from 91 s (44 atoms, 12 k-points, light settings) to 66 min (22 atoms, 80 k-points) on 16 vCPUs, summing to 11 h.", "r²SCAN single point, 5 runs (22 atoms, 24 k-points, spin-polarised, light settings): 7.9 to 20 min each on 4 vCPUs (Intel Xeon), summing to 64 min.", "r²SCAN single point, 2 runs (44 atoms, spin-polarised): 2.4 h (45 k-points) and 2.9 h (48 k-points) on 32 vCPUs (Intel Xeon).", "r²SCAN relaxation, with its SCF unconverged, 7 runs (22 atoms, spin-polarised): from 6.3 min (24 k-points) to 27 min (96 k-points) on 16 vCPUs (Intel Xeon), summing to 78 min.", "r²SCAN relaxation, 7 runs (22 atoms, spin-polarised): from 18 min (48 k-points, 7 steps) to 68 min (96 k-points, 6 steps) on 16 vCPUs, summing to 5.0 h.", "r²SCAN relaxation, 5 runs (spin-polarised): from 31 min (22 atoms, 80 k-points, 2 steps) to 3.5 h (44 atoms, 24 k-points, 6 steps) on 32 vCPUs (Intel Xeon), summing to 8.4 h.", "r²SCAN single point (22 atoms, 24 k-points, light settings): 28 s on 4 vCPUs (Intel Xeon).", "r²SCAN single point, 27 runs (spin-polarised): from 54 s (22 atoms, 24 k-points, light settings) to 7.5 min (22 atoms, 96 k-points) on 16 vCPUs (Intel Xeon), summing to 47 min.", "r²SCAN relaxation, 2 runs (spin-polarised): 4.3 min (22 atoms, 48 k-points, 4 steps) and 16 min (44 atoms, 24 k-points, 10 steps) on 16 vCPUs (Intel Xeon).", "r²SCAN single point with band energies, 2 runs (22 atoms, 96 k-points, spin-polarised): 60 min (bands at 102 k-points) and 63 min (bands at 31 k-points) on 16 vCPUs (Intel Xeon).", "Together these used 789 vCPU-hours."]}}